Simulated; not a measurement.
{"formula": "CuCrHfS4", "space_group": "Imma", "property": "magnetic ground state among collinear orders", "method": {"name": "r²SCAN", "program": "dft", "known_error": "On insulators without a U in our tests, it told rightly whether a magnet has a net moment or is an antiferromagnet in 124 of 135, missed measured ordered moments by 0.4 μB on average, and gave an order to 9 of 22 that really have none. Its competing phases and elements may have used one too. Put on one zero, their energies agreed within 0.13 meV per atom in nine of ten, but about one magnetic run in fifty ended in another state."}, "notes": ["The moments are spins alone, and a site's is that within a sphere whose radius is about 0.4 of its atom's shortest bond.", "A label such as S2 counts that element's sites, in the structure's order.", "The values with spin–orbit coupling rest on a further run, with no atom moved and the spins started along c. All the others leave it out."], "caution": "Some of these results are doubtful; see the notes after them.", "structure": {"cell": {"a": 7.211, "b": 7.183, "c": 10.086}, "sites": [["Cu", "4e", 0, 0.25, 0.6201], ["Cr", "4a", 0, 0, 0], ["Hf", "4c", 0.25, 0.25, 0.25], ["S", "8h", 0, 0.0028, 0.2425], ["S", "8i", 0.2301, 0.25, 0.9995]], "relaxed_in": "r²SCAN", "starting_structure": "a calculated one from the Materials Project"}, "values": {"magnetic_order": "antiferromagnetic", "kind_of_order_is_decided_in_this_method": true, "net_moment_μB_per_formula_unit": 0.0, "site_moments_μB": {"Cr": [2.76, -2.76], "S2": [0.04, -0.04]}, "with_spin_orbit": {"sizes_of_spin_moments_μB": {"Cr": 2.76}}, "without_it_on_the_same_k_points": {"sizes_of_spin_moments_μB": {"Cr": 2.76}}, "list_of_orders": [{"order": "the ground state's order (spins opposed in none of the Cr–Cr pairs at 3.59 Å, all at 6.20 Å, all at 7.16 Å and none at 7.21 Å)", "energy_meV_per_magnetic_atom": -13.6}, {"order": "spins opposed in none of the Cr–Cr pairs at 3.59 Å, half at 6.20 Å, half at 7.16 Å and all at 7.21 Å", "energy_meV_per_magnetic_atom": -7.3}, {"order": "spins opposed in half of the Cr–Cr pairs at 3.59 Å, half at 6.20 Å, half at 7.16 Å and all at 7.21 Å", "energy_meV_per_magnetic_atom": -1.9}, {"order": "spins opposed in half of the Cr–Cr pairs at 3.59 Å, half at 6.20 Å, half at 7.16 Å and none at 7.21 Å", "energy_meV_per_magnetic_atom": -1.1}, {"order": "parallel spins", "energy_meV_per_magnetic_atom": 0}, {"order": "spins opposed in all of the Cr–Cr pairs at 3.59 Å, none at 6.20 Å, all at 7.16 Å and none at 7.21 Å", "energy_meV_per_magnetic_atom": 5.2}]}, "ground_state": {"method": "r²SCAN", "program": "dft", "energy_above_hull_meV_per_atom": 0}, "notes_on_the_results": {"notes": ["By their coarse meshes of k-points, the list's energies can be several meV off.", "Spins are parallel out to 3.59 Å, and opposed in all of the Cr–Cr pairs at 6.20 Å and in all at 7.16 Å. The spins form alternating (001) layers, 5.0 Å apart.", "This is the lowest state found from nine collinear starts. The list's distances and energies, per Cr, are from rougher runs with fewer k-points, on the structure relaxed from parallel spins. With the full k-points, and relaxed only where that promised a gain, this state lies 13.4 meV per Cr below parallel spins. Relaxing this order promised next to no gain, so its structure is the one to which the parallel start relaxed. The list leaves out further states, from +8.2 up.", "Without a U, the gap in r²SCAN of a compound with moments on an open d shell can be several times too narrow."]}}